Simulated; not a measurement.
{"formula": "Ca2PtAg", "space_group": "P2_1/m", "property": "orbital make-up of the electronic states", "method": {"name": "r²SCAN, with Löwdin's projections of the states", "program": "our DFT code", "known_error": "In our tests on 61 crystals, our DFT code and VASP agreed within 0.05 eV on a centre and 1 point on a share nine times in ten, but another choice of orbitals often changes a share by 10 to 60% of itself, and typically moves a centre by 0.1 eV, or by 0.3 for an early metal's d and 0.7 for a metal's p."}, "notes": ["Our DFT code projects the states on free atoms' orbitals, made orthogonal by Löwdin's method, and our own script averages over energy, so counts and shares are approximate.", "A shell's centre is the mean energy of the middle 80% of its filled states, over all its element's atoms, and its marks are the means around their 10% and 90% points. Its count includes its share of the bonds, so a formally empty shell has one too.", "Energies are from the Fermi level, and states are counted down to −12 eV. A shell may have gaps between its marks, so its centre is a mean and needn't be a level. Weight in a distant band can pull a mark far out, and the centre too.", "Densities of states are of both spins, and are converged to about 5%, except beside narrow peaks and in dips. Those at the Fermi level are averaged over about 0.1 eV, so beside a steep edge they take in its tail.", "The empty d shell of Ca is projected on for the shares, and not for the counts.", "The d shell of Ca is wide enough to take in part of the neighbours' states, so its weight at the Fermi level can be too high.", "These states are calculated without spin–orbit coupling, which would split Pt 5d."], "caution": "Some of these results are doubtful; see the notes after them.", "values": {"filled_shells": {"Pt 5d": {"electrons_per_atom": 9.5, "centre_eV": -2.74, "lower_mark_eV": -3.9, "upper_mark_eV": -2.2}, "Ag 4d": {"electrons_per_atom": 9.9, "centre_eV": -5.24, "lower_mark_eV": -5.5, "upper_mark_eV": -4.3}}, "states_at_the_fermi_level_per_eV_per_atom": 0.35, "mean_states_per_eV_per_atom_in_ranges_from_the_fermi_level": {"−1.5 to 0 eV": 0.29, "−0.3 to 0 eV": 0.35, "0 to 0.3 eV": 0.36, "0 to 1.5 eV": 0.63}, "shares_at_the_fermi_level_percent": {"Ca 3d": 38, "Pt 5d": 7, "Ag 4d": 1, "the rest": 54}, "states_at_the_fermi_level_per_eV_per_atom_of_its_element": {"Ca 3d": 0.27, "Pt 5d": 0.1, "Ag 4d": 0.021}}, "structure": {"cell": {"a": 5.857, "b": 4.465, "c": 7.97, "beta": 110.67}, "sites": [["Ca", "2e", 0.2067, 0.25, 0.4368], ["Ca", "2e", 0.234, 0.25, 0.9216], ["Pt", "2e", 0.6452, 0.25, 0.2895], ["Ag", "2e", 0.6636, 0.25, 0.7849]], "relaxed_in": "r²SCAN", "starting_structure": "a calculated one from the Alexandria database"}, "ground_state": {"method": "r²SCAN", "program": "our DFT code", "energy_above_hull_meV_per_atom": 0, "magnetic_order": "none"}, "notes_on_the_results": {"notes": ["Within 1.5 eV of the Fermi level the density of states, per eV and atom and averaged over about 0.1 eV, is highest (1.04) at +1.30 eV. Within 1.5 eV of the Fermi level it is lowest (0.16) at −0.80 eV.", "The rest of the states lies in shells that aren't named, such as most elements' outer s, or in no orbital, as between the atoms. At the Fermi level it is so large that the named shells are a poor description. Most metals' empty p shells aren't projected on, so their neighbours' counts and shares take in part of that weight.", "The remaining notes are on the crystal's structure and ground state.", "Learned potentials relaxed some other structures of this formula and put them higher, and DFT didn't calculate them, so one may still be lower."]}, "run_times": {"this_property": ["Our DFT code, r²SCAN single point with density of states, 2 runs (8 atoms, 280 k-points, 1,620-point k-mesh for the density of states): 31 to 34 s each on 16 vCPUs (AMD EPYC).", "Of these, the runs added for the analysis of the shells (methods run: r²SCAN) used 8.3 vCPU-minutes.", "Of these, the runs added for the analysis of the Fermi level (methods run: r²SCAN) used 9.1 vCPU-minutes.", "A calculation may also rest on runs that weren't added for it."]}}